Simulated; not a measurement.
{"series": "A free film of a compound in the phase monoclinic (P2₁/c) with (100) faces, 6 layers of cations thick, with its lattice free, bare", "what_changes": "the compound", "about": "These values are gathered from the members' own records, and the series may have further members that aren't given here. A pair of members is compared in the methods that have both. The methods disagree on it if two put it in opposite orders, each by more than any stated margin, and it's otherwise too close to tell if one is within that margin. Signs are counted likewise. A percentage is null where the mean size is within the margin. Agreement between methods doesn't show that they're right.", "quantities": [{"quantity": "the mean surface energy of its two faces, in J/m²", "methods_and_checks": ["Single points, in VASP unless another code is named, on r²SCAN+rVV10 structures that the learned potential PET-MAD searched, at 0 K with static nuclei. One-shot HSE06 is HSE06's energy and levels on r²SCAN+rVV10's orbitals, without self-consistency. r²SCAN+rVV10's bare surface energies, as means over Wulff shapes, against 17 measured on oxides, nearly all by calorimetry on powders: 28% off on average (our mark is 25%), and 7 are too large in size; the changes between them are 79% off (mark 50%), and 37 of 49 go the right way. This missed our marks. The measurements disagree too: monoclinic ZrO2 has 3.45 J/m² by its heat of solution (Radha et al., 2009), and 1.93 by that of adsorbing water (Drazin and Castro, 2015). r²SCAN+rVV10's shifts of the outer atoms, against 18 from diffraction on TiO2, Al2O3, MgO and ZnO: 64% off on average (our mark is 40%), and 12 are too large in size; 16 of 18 have the right sign. This missed our marks. A search with twice the effort, from another seed, found a lower form, by over 0.02 J/m², in 0 of 40 bare films that keep their phase. The largest gain was 0.00 J/m², or 0% of their mean surface energy. The records give the forms so found, but a film with no such start may have missed as much."], "members": [{"member": "HfO2", "r²SCAN+rVV10": 2.199, "r²SCAN": 1.962, "PBEsol": 1.813, "LDA": 2.031, "one-shot HSE06": 1.823, "HSE06": 1.818}, {"member": "ZrO2", "r²SCAN+rVV10": 1.947, "r²SCAN": 1.725, "PBEsol": 1.594, "LDA": 1.817, "one-shot HSE06": 1.618, "HSE06": 1.616}, {"member": "Hf0.5Zr0.5O2", "r²SCAN+rVV10": 2.061, "r²SCAN": 1.83, "PBEsol": 1.693, "LDA": 1.915, "one-shot HSE06": 1.71, "HSE06": 1.707}], "agreement": {"margin": 0.02, "all methods": {"on_each_member's_sign": {"agree": 3, "disagree": 0}, "on_each_pair's_order": {"agree": 3, "disagree": 0}}, "r²SCAN against r²SCAN+rVV10": {"on_each_member's_sign": {"agree": 3, "disagree": 0}, "on_each_pair's_order": {"agree": 3, "disagree": 0}, "mean_difference": -0.23, "mean_absolute_difference_as_percent_of_the_mean_size": 11.1, "mean_absolute_difference_in_changes_between_members_as_percent_of_their_mean_size": 6.0}, "PBEsol against r²SCAN+rVV10": {"on_each_member's_sign": {"agree": 3, "disagree": 0}, "on_each_pair's_order": {"agree": 3, "disagree": 0}, "mean_difference": -0.369, "mean_absolute_difference_as_percent_of_the_mean_size": 17.8, "mean_absolute_difference_in_changes_between_members_as_percent_of_their_mean_size": 13.1}, "LDA against r²SCAN+rVV10": {"on_each_member's_sign": {"agree": 3, "disagree": 0}, "on_each_pair's_order": {"agree": 3, "disagree": 0}, "mean_difference": -0.148, "mean_absolute_difference_as_percent_of_the_mean_size": 7.2, "mean_absolute_difference_in_changes_between_members_as_percent_of_their_mean_size": 15.1}, "one-shot HSE06 against r²SCAN+rVV10": {"on_each_member's_sign": {"agree": 3, "disagree": 0}, "on_each_pair's_order": {"agree": 3, "disagree": 0}, "mean_difference": -0.352, "mean_absolute_difference_as_percent_of_the_mean_size": 17.0, "mean_absolute_difference_in_changes_between_members_as_percent_of_their_mean_size": 18.7}, "HSE06 against r²SCAN+rVV10": {"on_each_member's_sign": {"agree": 3, "disagree": 0}, "on_each_pair's_order": {"agree": 3, "disagree": 0}, "mean_difference": -0.355, "mean_absolute_difference_as_percent_of_the_mean_size": 17.2, "mean_absolute_difference_in_changes_between_members_as_percent_of_their_mean_size": 19.8}}}, {"quantity": "the film's energy over the compound's usual crystal, in meV per cation", "methods_and_checks": ["Single points, in VASP unless another code is named, on r²SCAN+rVV10 structures that the learned potential PET-MAD searched, at 0 K with static nuclei. One-shot HSE06 is HSE06's energy and levels on r²SCAN+rVV10's orbitals, without self-consistency. r²SCAN+rVV10's bare surface energies, as means over Wulff shapes, against 17 measured on oxides, nearly all by calorimetry on powders: 28% off on average (our mark is 25%), and 7 are too large in size; the changes between them are 79% off (mark 50%), and 37 of 49 go the right way. This missed our marks. The measurements disagree too: monoclinic ZrO2 has 3.45 J/m² by its heat of solution (Radha et al., 2009), and 1.93 by that of adsorbing water (Drazin and Castro, 2015). r²SCAN+rVV10's shifts of the outer atoms, against 18 from diffraction on TiO2, Al2O3, MgO and ZnO: 64% off on average (our mark is 40%), and 12 are too large in size; 16 of 18 have the right sign. This missed our marks. A search with twice the effort, from another seed, found a lower form, by over 0.02 J/m², in 0 of 40 bare films that keep their phase. The largest gain was 0.00 J/m², or 0% of their mean surface energy. The records give the forms so found, but a film with no such start may have missed as much."], "members": [{"member": "HfO2", "r²SCAN+rVV10": 622.4, "r²SCAN": 555.2, "PBEsol": 513.2, "LDA": 574.7, "one-shot HSE06": 515.8, "HSE06": 514.6}, {"member": "ZrO2", "r²SCAN+rVV10": 560.9, "r²SCAN": 496.8, "PBEsol": 459.1, "LDA": 523.3, "one-shot HSE06": 466.1, "HSE06": 465.5}, {"member": "Hf0.5Zr0.5O2", "r²SCAN+rVV10": 588.2, "r²SCAN": 522.5, "PBEsol": 483.4, "LDA": 546.6, "one-shot HSE06": 488.2, "HSE06": 487.2}], "agreement": {"margin": 3.0, "all methods": {"on_each_member's_sign": {"agree": 3, "disagree": 0}, "on_each_pair's_order": {"agree": 3, "disagree": 0}}, "r²SCAN against r²SCAN+rVV10": {"on_each_member's_sign": {"agree": 3, "disagree": 0}, "on_each_pair's_order": {"agree": 3, "disagree": 0}, "mean_difference": -65.7, "mean_absolute_difference_as_percent_of_the_mean_size": 11.1, "mean_absolute_difference_in_changes_between_members_as_percent_of_their_mean_size": 5.0}, "PBEsol against r²SCAN+rVV10": {"on_each_member's_sign": {"agree": 3, "disagree": 0}, "on_each_pair's_order": {"agree": 3, "disagree": 0}, "mean_difference": -105.0, "mean_absolute_difference_as_percent_of_the_mean_size": 17.8, "mean_absolute_difference_in_changes_between_members_as_percent_of_their_mean_size": 12.0}, "LDA against r²SCAN+rVV10": {"on_each_member's_sign": {"agree": 3, "disagree": 0}, "on_each_pair's_order": {"agree": 3, "disagree": 0}, "mean_difference": -42.3, "mean_absolute_difference_as_percent_of_the_mean_size": 7.2, "mean_absolute_difference_in_changes_between_members_as_percent_of_their_mean_size": 16.4}, "one-shot HSE06 against r²SCAN+rVV10": {"on_each_member's_sign": {"agree": 3, "disagree": 0}, "on_each_pair's_order": {"agree": 3, "disagree": 0}, "mean_difference": -100.0, "mean_absolute_difference_as_percent_of_the_mean_size": 17.0, "mean_absolute_difference_in_changes_between_members_as_percent_of_their_mean_size": 19.2}, "HSE06 against r²SCAN+rVV10": {"on_each_member's_sign": {"agree": 3, "disagree": 0}, "on_each_pair's_order": {"agree": 3, "disagree": 0}, "mean_difference": -101.0, "mean_absolute_difference_as_percent_of_the_mean_size": 17.2, "mean_absolute_difference_in_changes_between_members_as_percent_of_their_mean_size": 20.2}}}, {"quantity": "the film's gap, in eV", "methods_and_checks": ["Single points, in VASP unless another code is named, on r²SCAN+rVV10 structures that the learned potential PET-MAD searched, at 0 K with static nuclei. One-shot HSE06 is HSE06's energy and levels on r²SCAN+rVV10's orbitals, without self-consistency. The crystals' ionisation energies in HSE06, one-shot or self-consistent, against 9 from photoemission on oxides and GaN: 7% off on average (our mark is 10%), and 3 are too large in size; the changes between them are 71% off (mark 50%), and 24 of 27 go the right way. This missed our marks. A search with twice the effort, from another seed, found a lower form, by over 0.02 J/m², in 0 of 40 bare films that keep their phase. The largest gain was 0.00 J/m², or 0% of their mean surface energy. The records give the forms so found, but a film with no such start may have missed as much. One-shot gaps are wider than self-consistent ones by 10% in TiO2, 32% in CeO2, and within 5% of them in our other compounds that had both."], "members": [{"member": "HfO2", "r²SCAN+rVV10": 4.19, "one-shot HSE06": 5.38, "HSE06": 5.25}, {"member": "ZrO2", "r²SCAN+rVV10": 3.96, "one-shot HSE06": 5.13, "HSE06": 5.01}, {"member": "Hf0.5Zr0.5O2", "r²SCAN+rVV10": 3.99, "one-shot HSE06": 5.17, "HSE06": 5.05}], "agreement": {"margin": 0.05, "all methods": {"on_each_member's_sign": {"agree": 3, "disagree": 0}, "on_each_pair's_order": {"agree": 2, "disagree": 0, "too_close_to_tell": 1}}, "one-shot HSE06 against r²SCAN+rVV10": {"on_each_member's_sign": {"agree": 3, "disagree": 0}, "on_each_pair's_order": {"agree": 2, "disagree": 0, "too_close_to_tell": 1}, "mean_difference": 1.18, "mean_absolute_difference_as_percent_of_the_mean_size": 29.2, "mean_absolute_difference_in_changes_between_members_as_percent_of_their_mean_size": 8.7}, "HSE06 against r²SCAN+rVV10": {"on_each_member's_sign": {"agree": 3, "disagree": 0}, "on_each_pair's_order": {"agree": 2, "disagree": 0, "too_close_to_tell": 1}, "mean_difference": 1.06, "mean_absolute_difference_as_percent_of_the_mean_size": 26.1, "mean_absolute_difference_in_changes_between_members_as_percent_of_their_mean_size": 4.3}}}, {"quantity": "the crystal's ionisation energy through the film's faces, as their mean, in eV", "methods_and_checks": ["Single points, in VASP unless another code is named, on r²SCAN+rVV10 structures that the learned potential PET-MAD searched, at 0 K with static nuclei. One-shot HSE06 is HSE06's energy and levels on r²SCAN+rVV10's orbitals, without self-consistency. The crystals' ionisation energies in HSE06, one-shot or self-consistent, against 9 from photoemission on oxides and GaN: 7% off on average (our mark is 10%), and 3 are too large in size; the changes between them are 71% off (mark 50%), and 24 of 27 go the right way. This missed our marks. A search with twice the effort, from another seed, found a lower form, by over 0.02 J/m², in 0 of 40 bare films that keep their phase. The largest gain was 0.00 J/m², or 0% of their mean surface energy. The records give the forms so found, but a film with no such start may have missed as much. One-shot gaps are wider than self-consistent ones by 10% in TiO2, 32% in CeO2, and within 5% of them in our other compounds that had both."], "members": [{"member": "HfO2", "r²SCAN+rVV10": 7.94, "one-shot HSE06": 8.68, "HSE06": 8.68}, {"member": "ZrO2", "r²SCAN+rVV10": 7.79, "one-shot HSE06": 8.52, "HSE06": 8.53}, {"member": "Hf0.5Zr0.5O2", "r²SCAN+rVV10": 7.84, "one-shot HSE06": 8.57, "HSE06": 8.58}], "agreement": {"margin": 0.05, "all methods": {"on_each_member's_sign": {"agree": 3, "disagree": 0}, "on_each_pair's_order": {"agree": 2, "disagree": 0, "too_close_to_tell": 1}}, "one-shot HSE06 against r²SCAN+rVV10": {"on_each_member's_sign": {"agree": 3, "disagree": 0}, "on_each_pair's_order": {"agree": 2, "disagree": 0, "too_close_to_tell": 1}, "mean_difference": 0.733, "mean_absolute_difference_as_percent_of_the_mean_size": 9.3, "mean_absolute_difference_in_changes_between_members_as_percent_of_their_mean_size": 6.7}, "HSE06 against r²SCAN+rVV10": {"on_each_member's_sign": {"agree": 3, "disagree": 0}, "on_each_pair's_order": {"agree": 2, "disagree": 0, "too_close_to_tell": 1}, "mean_difference": 0.74, "mean_absolute_difference_as_percent_of_the_mean_size": 9.4, "mean_absolute_difference_in_changes_between_members_as_percent_of_their_mean_size": 0.0}}}, {"quantity": "the mean strain of the free lattice, in per cent", "methods_and_checks": ["Single points, in VASP unless another code is named, on r²SCAN+rVV10 structures that the learned potential PET-MAD searched, at 0 K with static nuclei. One-shot HSE06 is HSE06's energy and levels on r²SCAN+rVV10's orbitals, without self-consistency. It hasn't been checked against measurements. A search with twice the effort, from another seed, found a lower form, by over 0.02 J/m², in 0 of 40 bare films that keep their phase. The largest gain was 0.00 J/m², or 0% of their mean surface energy. The records give the forms so found, but a film with no such start may have missed as much."], "members": [{"member": "HfO2", "r²SCAN+rVV10": -0.06}, {"member": "ZrO2", "r²SCAN+rVV10": 0.01}, {"member": "Hf0.5Zr0.5O2", "r²SCAN+rVV10": -0.01}]}]}